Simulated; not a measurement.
{"what": "Modifying a surface, as before an etch: O replaced by 2 F, on bare hexagonal La₂O₃(0001)", "coverage": "1 exchange in the cell, which is 0.8 per nm², or 1/9 for each (1×1) cell of the unreconstructed face", "series": "The coverage changes, through 1, 2, 4, 7 and 9 in the cell.", "method": "Plane-wave PAW DFT in our DFT code, with a smooth cutoff centred on 570 eV, a Γ-centred 2×2 mesh, a dipole correction, and Gaussian smearing of 0.02 eV, extrapolated to zero. Slabs and gases were relaxed in r²SCAN+rVV10. RPBE, rev-vdW-DF2 and HSE06 are single points on the r²SCAN+rVV10 structures and lattice, and of those only rev-vdW-DF2 has dispersion. The cell keeps the untreated lattice, so a modified layer can be strained. Energies have no zero-point, thermal or spin–orbit terms, and none is a barrier. Each slab's energy had a search for lower electronic states, spin-polarised ones included (a lighter one in HSE06). Each gas is the lowest of a few shapes, in each functional's own lowest spin, which needn't be the measured ground state.", "starting_surface": "La₃₆O₅₄, over 120.3 Å². The slab was cut from the bulk crystal, with 2 layers of five planes, of which the lowest is held. Its back is bare and relaxed.", "search": "Basin hopping with short anneals, on the learned potentials PET-MAD-XS and PET-MAD-S (1.6), which have no spin, tried 5,118 structures, with the added atoms on the surface, in its bonds and beneath it. The lowest structures with other added elements were also tried here, first on a learned potential. The surface's own atoms could move, but none was added or lost beyond the exchange, which fixes only the net composition. A structure didn't count if a molecule had come off, if two like added atoms had bonded, if one lay among the held atoms, or if it stood over 6 Å above the starting top. DFT calculated 16 of them and relaxed 14, with PET-MAD-S choosing the optimiser's steps. The lowest in this cell needn't be the real surface's form, nor one that it can reach.", "known_errors": "This surface's values haven't been checked against measurements. On elemental metals, r²SCAN+rVV10 overbound 14 measured adatoms by a mean 12% of their bonds (0.41 eV), and RPBE erred by 5%. Against nine measured enthalpies of reactions among main-group gases, the bare electronic energies were off by a mean 2% (0.16 eV) in r²SCAN+rVV10, 8% in RPBE, 5% in rev-vdW-DF2 and 2% in HSE06. Against four of tungsten's fluorides, which also lack spin–orbit coupling, r²SCAN+rVV10 overbound by a mean 7% (0.9 eV). Removal energies haven't been checked against measurements, and aren't etch rates. They can jump by several eV between coverages, with how well the hole heals. Of about 1,600 whose remaining atoms another calculation also reached, a fifth were over 10% lower with the rest in its lowest known form. RPBE's removal energies can be far below the others'. In one test each on Si, TiN and HfO₂, relaxing the slabs in RPBE at its own volume raised them by 1, 5 and 19% (up to 0.65 eV), which closed under a fifth of that difference. A second search, twice as hard and from another seed, ended over 0.05 eV a cell above or below the first in 3 of 78 plain overlayers, and in 33 of 76 rebuilt layers. Those 33 differed by a median 3% of the mean reaction energy (0.04 eV), and four by over 10%. On the same structures and one k-point, VASP differed from our DFT code by a mean 0.7% in both 173 reaction energies (0.01 eV) and 100 removal energies (0.03 eV).", "lowest_structure_in_r²SCAN+rVV10": "The added atoms lie on the surface, and break none of its back bonds. New bonds among the surface's own atoms: 1 La–O.", "reaction_energies_eV (negative is downhill)": [{"reaction": "O(surface) + 2 HF(g) → 2 F(surface) + H₂O(g)", "mean_from_the_starting_surface": {"r²SCAN+rVV10": -2.46, "RPBE": -1.89, "rev-vdW-DF2": -2.19, "HSE06": -2.31}, "methods_on_its_sign": "they agree"}, {"reaction": "O(surface) + F₂(g) → 2 F(surface) + 1/2 O₂(g)", "mean_from_the_starting_surface": {"r²SCAN+rVV10": -5.6, "RPBE": -4.93, "rev-vdW-DF2": -5.19, "HSE06": -5.51}, "methods_on_its_sign": "they agree"}], "the_modified_layer": {"about": "All in r²SCAN+rVV10, as means over each group. For the surface's own atoms, two numbers are the values before and after the modification. Bonds are judged by distance. A back bond joins two of the starting surface's atoms, other than H and terminal groups, and counts as broken once it's 25% longer or another atom has gone into it. ICOHP (more negative for a stronger covalent bond, and not a bond energy) and the bond order ICOBI come from our DFT code's own, still provisional projection, and compare only between bonds of the same elements. Bader's charges are left out where their basins are in doubt. Löwdin's depend on the projection, and show only trends.", "added_atoms": [{"atoms": "2 F, bonded to 3 La", "height_over_those_Å": 1.05, "Bader_charge_e": -0.83, "Löwdin_charge_e": -0.49, "F–La": {"length_Å": 2.54, "range_Å": [2.5, 2.61], "ICOHP_eV": -2.39, "ICOBI": 0.28}}], "lowest_and_highest_added_atom_over_the_starting_top_Å": [0.24, 0.81], "mean_distance_to_the_nearest_like_added_atom_Å": {"F": 4.77}, "the_surface's_atoms": [{"atoms": "4 La, bonded to 1 F of the added atoms", "rise_Å": 0.04, "Bader_charge_e": [2.09, 2.11], "change_of_Löwdin_charge_e": 0.03, "back_bonds_an_atom": {"before": 6.0, "kept": 5.5, "lost_in_the_exchange": 0.5}, "kept_back_bonds": {"to": "O", "length_Å": [2.552, 2.55], "ICOHP_eV": [-3.12, -3.18], "ICOBI": [0.481, 0.486]}}, {"atoms": "1 La, bonded to 2 F of the added atoms", "rise_Å": 0.17, "Bader_charge_e": [2.09, 2.14], "change_of_Löwdin_charge_e": 0.07, "back_bonds_an_atom": {"before": 6.0, "kept": 5.0, "lost_in_the_exchange": 1.0}, "kept_back_bonds": {"to": "O", "length_Å": [2.572, 2.576], "ICOHP_eV": [-2.98, -3.18], "ICOBI": [0.46, 0.484]}}], "broken_back_bonds_in_the_cell": 0}, "levels_eV": {"about": "The edges are the highest filled and lowest empty levels on the mesh, from the vacuum over the top face. The whole slab's are often states of its untreated back, so the upper half's take only levels with a third or more of their weight above about the starting slab's middle, and can jump by 1 eV or more as a level crosses that share. They are a thin slab's, which may be surface states, and aren't the bulk's ionisation energy or electron affinity.", "edges": {"r²SCAN+rVV10": {"before": {"whole_slab": [-5.77, -1.34], "upper_half": [-5.77, -1.35]}, "after": {"whole_slab": [-5.71, -1.41], "upper_half": [-5.71, -1.41]}}, "HSE06": {"before": {"whole_slab": [-6.39, -1.05], "upper_half": [-6.39, -1.05]}, "after": {"whole_slab": [-6.33, -1.17], "upper_half": [-6.33, -1.17]}}}, "rise_of_the_vacuum_level_over_the_held_atoms'_potential": {"r²SCAN+rVV10": 0.03, "RPBE": 0.04, "rev-vdW-DF2": 0.03, "HSE06": 0.03}}, "other_structures": {"others_that_r²SCAN+rVV10_relaxed_to_within_0.01_to_0.2_eV_a_cell": 3, "some_with_other_sites_or_bonds (which needn't be the next lowest)": [{"r²SCAN+rVV10_energy_above_this_one_eV_a_cell": 0.08, "added_atoms": "1 F bonded to 3 La; 1 F bonded to 5 La, with at least one of those over 0.6 Å above it. Broken bonds of the surface's own: 0. New ones: 1."}]}, "structure": {"about": "Relaxed in r²SCAN+rVV10, in Cartesian Å, and without its 54 deepest atoms.", "cell": [[11.786, 0.0, 0.0], [-5.893, 10.207, 0.0], [0.0, 0.0, 30.0]], "added": ["F 9.59 3.27 13.08", "F 1.90 5.64 12.52"], "others": ["O 5.92 5.65 12.37", "O 3.92 9.11 12.36", "O 0.00 9.10 12.35", "O 3.95 2.25 12.35", "O -3.94 9.06 12.28", "O 0.13 2.18 12.25", "O -1.98 5.83 12.23", "La -0.21 4.41 11.83", "La 9.88 1.17 11.75", "La 7.91 4.57 11.75", "La 5.88 7.93 11.72", "La 4.01 4.48 11.66", "La 1.96 8.04 11.66", "La 2.01 1.11 11.64", "La -1.96 8.00 11.64", "La 5.78 1.07 11.56", "O 7.76 2.21 11.41", "O 3.86 6.77 10.29", "O 3.95 0.01 10.22", "O 2.03 3.47 10.19", "O 0.10 6.83 10.18", "O 5.86 10.17 10.18", "O 7.80 6.79 10.18", "O -1.71 3.54 10.17", "O 5.59 3.57 10.14", "O 1.95 9.86 10.14", "La 7.85 2.27 8.77", "La -1.94 5.66 8.70", "La 0.00 2.29 8.70", "La 1.95 5.66 8.69", "La 3.91 9.07 8.69", "La 5.88 5.66 8.69", "La -3.96 9.05 8.68", "La 3.91 2.32 8.66", "La 0.04 9.03 8.66"]}, "run_times": ["r²SCAN+rVV10 relaxation of the starting surface in our DFT code, with other functionals' single points (90 atoms): 2,592 s on 16 vCPUs (Intel Xeon).", "r²SCAN+rVV10 relaxations of a gas in our DFT code, with other functionals' single points, 4 runs (2 to 3 atoms): 143 to 1,851 s each on 8 vCPUs (AMD EPYC).", "relaxations with the treatment undone, on the learned potential PET-MAD-S (1.6): 156 s on 16 vCPUs (AMD EPYC 9755).", "HSE06 single points in our DFT code, from r²SCAN+rVV10's states, 2 runs (90 to 91 atoms): 48 to 49 s each on one H100.", "basin hopping on the learned potentials PET-MAD-XS and PET-MAD-S (1.6), 2 runs (91 atoms): 927 to 1,190 s each on 16 vCPUs (AMD EPYC).", "r²SCAN+rVV10 relaxations of a coverage's candidates in our DFT code, with other functionals' single points (91 atoms): 3,629 s on 16 vCPUs (AMD EPYC).", "relaxations with a learned potential, and not DFT, 2 runs (91 atoms): 1 to 2 s each on one shared H100.", "a look for atoms to remove, on the learned potential PET-MAD-S (1.6): 3 s on 16 vCPUs (Intel Xeon)."]}